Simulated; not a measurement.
{"formula": "CuGa3P2Se2", "space_group": "P-4m2", "property": "large polarons", "method": {"name": "r²SCAN, by Fröhlich's model and Feynman's solution of it, from the band masses, the Born charges and the vibrations at Γ", "program": "dft", "known_error": "In our tests on six simple semiconductors and halides, the electrons' coupling lay within 20% of the value that follows from measurements in five (listed by Devreese, arXiv:cond-mat/0004497) and was half of it in CuCl (whose measured phonon we took from memory), and holes, edges of d or f bands and compounds of Pb, Bi or Po weren't tested."}, "notes": ["Spin–orbit coupling is left out. Where the edge is made of the p, d or f levels of Se, it can change a mass severalfold, and the other values change with the mass.", "Masses are in electron masses, at the polar phonons' energy from each band edge, and α is the Fröhlich coupling. The model leaves out short-range forces, which can trap a carrier whatever its α.", "The remaining notes are on the crystal's structure and ground state.", "r²SCAN puts Cu's and Ag's filled d levels too high, so such a compound's gap is typically 0.6 to 1.1 eV too narrow, and can close."], "caution": "Some of these results are doubtful; see the notes after them.", "values": {"electron_frohlich_coupling": 0.129, "electron_polaron_binding_meV": 4.8, "electron_polaron_mass_m_e": 0.12, "hole_frohlich_coupling": 0.298, "hole_polaron_binding_meV": 11, "hole_polaron_mass_m_e": 0.59, "mean_longitudinal_polar_phonon_meV": 37}, "structure": {"cell": {"a": 3.884, "c": 11.143}, "sites": [["Cu", "1a", 0, 0, 0], ["Ga", "1d", 0, 0, 0.5], ["Ga", "2f", 0.5, 0.5, 0.2578], ["P", "2g", 0, 0.5, 0.3783], ["Se", "2g", 0, 0.5, 0.8745]], "relaxed_in": "r²SCAN", "starting_structure": "a calculated one, made by putting other elements into a structure from the Materials Project or the Crystallography Open Database and relaxing it with the learned potential PET-OMat"}, "ground_state": {"method": "r²SCAN", "program": "dft", "energy_above_hull_meV_per_atom": 8, "magnetic_order": "none"}, "notes_on_the_results": {"notes": ["ε∞ is 9.42 and ε₀ is 11.6, and 1/ε∞ − 1/ε₀, as a mean over directions, is 0.0198. The longitudinal polar modes that screen most lie between 24 and 47 meV.", "Electrons, at Γ: the conductivity mass is 0.11, and α uses ⟨√m⟩² = 0.11. Summed over the polar modes, α is 0.13, and with a mean phonon of 37 meV the length √(ħ/2mω) is 29.9 Å. The polaron is bound by 4.8 meV, and its mass is 0.12. Another valley at X, 0.08 eV further from the gap, is left out.", "Holes, at Γ: the conductivity mass is 0.55, and α uses ⟨√m⟩² = 0.61, over 2 bands. Summed over the polar modes, α is 0.30, and with a mean phonon of 37 meV the length √(ħ/2mω) is 12.9 Å. The polaron is bound by 11.2 meV, and its mass is 0.59. With the band's anisotropy, the coupling is taken to add to the polaron's mass as α = 0.34 would in a round band. By direction and band, the masses run from about 0.13 to 3.3 or more, so one mass stands for them only roughly.", "With so narrow a calculated gap, ε∞ and a light band's mass can be far off, and the polarons' values with them."]}, "run_times": {"this_property": ["r²SCAN DFPT Γ-point phonons, permittivity and Born charges with their ground state (8 atoms, 128 k-points, 128-point k-mesh for the density and further k-points of its own for the field's response): 39 s on 16 vCPUs (AMD EPYC).", "r²SCAN single point with band energies, 4 runs (8 atoms, 128 k-points): from 10 s (bands at 11 k-points) to 21 s (bands at 49 k-points) on 4 vCPUs (AMD EPYC), summing to 57 s.", "Together these used 14 vCPU-minutes."]}}